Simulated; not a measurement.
{"formula": "DyNi9In2", "space_group": "P4/mbm", "property": "orbital make-up of the electronic states", "method": {"name": "r²SCAN, with Löwdin's projections of the states", "program": "our DFT code", "known_error": "In our tests on 61 crystals, our DFT code and VASP agreed within 0.05 eV on a centre and 1 point on a share nine times in ten, but another choice of orbitals often changes a share by 10 to 60% of itself, and typically moves a centre by 0.1 eV, or by 0.3 for an early metal's d and 0.7 for a metal's p."}, "notes": ["Our DFT code projects the states on free atoms' orbitals, made orthogonal by Löwdin's method, and our own script averages over energy, so counts and shares are approximate.", "A shell's centre is the mean energy of the middle 80% of its filled states, over all its element's atoms, and its marks are the means around their 10% and 90% points. Its count includes its share of the bonds, so a formally empty shell has one too.", "Energies are from the Fermi level, and states are counted down to −12 eV, or −17 for Dy 5d, In 5s and In 5p. A shell may have gaps between its marks, so its centre is a mean and needn't be a level. Weight in a distant band can pull a mark far out, and the centre too.", "Densities of states are of both spins, and are converged to about 5%, except beside narrow peaks and in dips. Those at the Fermi level are averaged over about 0.1 eV, so beside a steep edge they take in its tail.", "The rest of the states lies in shells that aren't named, such as most elements' outer s, or in no orbital, as between the atoms. Most metals' empty p shells aren't projected on, so their neighbours' counts and shares take in part of that weight.", "The d shell of Dy is wide enough to take in part of the neighbours' states, so its weight in the filled states and at the Fermi level can be too high.", "These states are calculated without spin–orbit coupling, which would split In 5p.", "The remaining notes are on the crystal's structure and ground state.", "Dy is calculated as trivalent, with its 4f electrons held in the core, so their moment and levels are left out. Its PAW file is pslibrary's, regenerated with an added f projector that was set by agreement with VASP.", "r²SCAN can give a metal moments that are too large, or that the real one lacks, and can choose the wrong order."], "values": {"filled_shells": {"Dy 5d": {"electrons_per_atom": 2.3, "centre_eV": -2.83, "lower_mark_eV": -5.9, "upper_mark_eV": -0.8}, "Ni 3d": {"electrons_per_atom": 8.8, "centre_eV": -2.12, "lower_mark_eV": -3.8, "upper_mark_eV": -0.7}, "In 5s": {"electrons_per_atom": 1.2, "centre_eV": -6.81, "lower_mark_eV": -9.2, "upper_mark_eV": -2.4}, "In 5p": {"electrons_per_atom": 2.5, "centre_eV": -4.0, "lower_mark_eV": -7.1, "upper_mark_eV": -1.2}}, "states_at_the_fermi_level_per_eV_per_atom": 0.77, "mean_states_per_eV_per_atom_in_ranges_from_the_fermi_level": {"−1.5 to 0 eV": 1.62, "−0.3 to 0 eV": 0.75, "0 to 0.3 eV": 0.96, "0 to 1.5 eV": 0.61}, "shares_at_the_fermi_level_percent": {"Ni 3d": 80, "In 5p": 5, "Dy 5d": 3, "In 5s": 1, "the rest": 10}, "states_at_the_fermi_level_per_eV_per_atom_of_its_element": {"Dy 5d": 0.3, "Ni 3d": 0.82, "In 5s": 0.06, "In 5p": 0.25}}, "structure": {"cell": {"a": 8.137, "c": 4.838}, "sites": [["Dy", "2a", 0, 0, 0], ["Ni", "2c", 0, 0.5, 0.5], ["Ni", "8j", 0.0642, 0.206, 0.5], ["Ni", "8k", 0.1763, 0.6763, 0.2519], ["In", "4g", 0.3752, 0.8752, 0]], "relaxed_in": "r²SCAN", "starting_structure": "a calculated one from the Materials Project"}, "ground_state": {"method": "r²SCAN", "program": "our DFT code", "energy_above_hull_meV_per_atom": 8, "magnetic_order_without_4f_moments": "antiferromagnetic"}, "notes_on_the_results": {"notes": ["Within 1.5 eV of the Fermi level the density of states, per eV and atom and averaged over about 0.1 eV, is highest (2.41) at −1.10 eV. Within 1.5 eV of the Fermi level it is lowest (0.28) at the upper end of that range."]}, "run_times": {"this_property": ["Our DFT code, r²SCAN single point with density of states (48 atoms, 100 k-points, 448-point k-mesh for the density of states, spin-polarised): 13 min on 16 vCPUs (Intel Xeon)."]}}